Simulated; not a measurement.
{"formula": "Zn2AlO2N", "space_group": "Cmc2_1", "property": "point defect", "of": {"defect": "Si on Al's site"}, "method": {"name": "HSE06 supercell at one k-point, with the atoms held where r²SCAN left them after a search in PBEsol, and corrected for its size", "program": "VASP 6.6.1, with our DFT code for the band gap and the permittivities, and pydefect 0.10.1 for the correction", "known_error": "Twenty donors' levels were 0.13 eV from measured ones on average, but the eight deeper than 0.1 eV were 0.3 off and the worst 1.2."}, "notes": ["Charges from +1 to −1 were calculated, in a supercell of 72 atoms whose images lie 9.5 Å apart. There, at one mean-value k-point, away from Γ, VASP relaxed eleven defect structures with PBEsol, and then, with r²SCAN, the best at each charge that the defect held. A relaxation stops, often at its first step in the second functional, once it is predicted to gain under 4 meV more in the first or 8 meV in the second, and that gain is counted. One that runs out of steps may have up to 50 meV left. The size correction (after Kumagai and Oba) uses a static permittivity of 8.0 to 10.1 by axis.", "Only the nearest neighbours are listed, so longer bonds may be left out.", "The remaining notes are on the crystal's structure and ground state.", "The gap of an oxide of Zn, Cd, In or tetravalent Sn in r²SCAN is often half the real one."], "caution": "Some of these results are doubtful; see the notes after them.", "values": {"host_band_gap_eV": 3.31, "stable_charges": [1, 0], "transition_levels": [{"charges": "+1/0", "above_valence_band_eV": 3.26, "below_conduction_band_eV": 0.05, "kind": "shallow donor"}]}, "structure": {"cell": {"a": 9.463, "b": 5.531, "c": 5.169}, "sites": [["Zn", "8b", 0.1594, 0.1751, 0], ["Al", "4a", 0, 0.3406, 0.4963], ["O", "8b", 0.1551, 0.1761, 0.6045], ["N", "4a", 0, 0.3548, 0.1405]], "relaxed_in": "r²SCAN", "starting_structure": "a calculated one from the Alexandria database"}, "ground_state": {"method": "r²SCAN", "program": "our DFT code", "energy_above_hull_meV_per_atom": 10, "magnetic_order": "none"}, "notes_on_the_results": {"notes": ["VASP then ran HSE06 on two of the defect's structures and on the perfect cell, with the atoms held. Those are the states that were stable in r²SCAN or might become so, and the hybrid hasn't tested any other charge. The valence-band top is the perfect cell's highest level, moved by r²SCAN's step from its k-point to the true top, and the gap of 3.3 eV is HSE06's by our DFT code.", "As the Fermi level rises through the gap, the defect's charge goes from +1 to 0. (+1/0) is shallow: no deeper state of its electron was found, and a hydrogen-like model with a calculated band mass of 0.28 free-electron masses binds it by roughly 0.049 eV. No negative state was found to be stable in the gap.", "Counting from the valence-band top, the study from r²SCAN's energies, in the same gap, has (+1/0) shallow, about 0.049 eV from the conduction-band bottom by a hydrogen-like model.", "At a charge of +1, it has 2 O at 1.70 Å and 2 N at 1.72 Å, where Al had 2 O at 1.81 Å and 2 N at 1.84 Å.", "In HSE06 some of the charge is in a band at a charge of 0, so that state is left out.", "At a charge of −1 the extra electrons spread widely from each of the search's usual starting structures that settled in PBEsol, whose conduction band lies too low. So four distorted starting structures were relaxed again at a k-point where that band lies 1.16 eV higher. The lowest structure that kept those electrons localised was relaxed in r²SCAN at the usual k-point, and kept them there too.", "These further numbers aren't settled. A state at a charge of 0 isn't counted, since some of the charge is in a band. If it is counted, then by HSE06's own states, at +1 and 0, (+1/0) lies 0.35 eV inside the conduction band. The energy of so spread an electron depends on the cell. At its one k-point, the perfect crystal's lowest empty level lies 0.81 eV above the conduction-band bottom, and the electron gains up to 0.16 eV by exchange with itself.", "A shallow level's depth isn't the hybrid's own, since the model takes its mass and permittivity from the study in r²SCAN. HSE06 often makes so wide a gap too narrow, by a few tenths of an eV or, in the widest, by over 2 eV, so levels may lie further from one edge or both than is given, and one just inside the true gap may be missed."]}, "run_times": {"this_property": ["Our DFT code, r²SCAN single point (12 atoms, 72 k-points): 8 s on 4 vCPUs (AMD EPYC).", "Our DFT code, HSE06 single point with band energies (12 atoms, 105 k-points, bands at 4 k-points): 80 s on 16 vCPUs (AMD EPYC).", "Our DFT code, r²SCAN single point with band energies (12 atoms, 126 k-points, bands at 4 k-points): 25 s on 4 vCPUs (Intel Xeon Platinum 8259CL).", "Our DFT code, r²SCAN DFPT Γ-point phonons, permittivity and Born charges with their ground state (12 atoms, 120 k-points, further k-points of its own for the field's response): 38 s on 16 vCPUs (AMD EPYC).", "pydefect, finite-size charge corrections, 12 runs: 2 to 3 s each on 4 vCPUs, summing to 32 s.", "Its runs, timed or not, include those on the perfect crystal, and the semilocal search for the defect's structures."]}}